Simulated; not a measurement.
{"formula": "SrAl2Cl8", "space_group": "P2/c", "property": "phonon spectrum", "method": {"name": "harmonic phonons by finite displacements in r²SCAN+rVV10", "program": "The DFT code for the forces and phonopy 4.13 for the interpolation, with our own scripts for the force constants and sums", "known_error": "In our tests of r²SCAN on insulators without moments, the highest optical frequency at Γ, without any longitudinal shift, was typically 1.3% from the measured one (91 crystals) and the entropy at 298 K 1.2% (62), with nine in ten within about 6 and 4%, but one soft polar mode was 30% too low."}, "notes": ["The force constants are from frozen waves at 8 distinct wavevectors, on a superlattice that is at least 13 Å across.", "The LO–TO splitting is from Born charges and ε∞ found by perturbation theory with r²SCAN.", "The optical frequencies at Γ are without the shift of the longitudinal modes.", "The sums over the modes are given whether or not the crystal survives to each temperature, and leave out anharmonicity and thermal expansion.", "An instability between the calculated wavevectors could be missed, as could a weak one to a uniform strain.", "The Debye temperature is that of a Debye spectrum with the same mean frequency, and can lie far from the usual one, which rests on the sound waves.", "Wavevectors q are in the reciprocal axes of the conventional cell.", "The remaining notes are on the crystal's structure and ground state.", "The gap of a halide in r²SCAN+rVV10 is typically 25 to 35% too narrow, by our tests."], "caution": "Some of these results are doubtful; see the notes after them.", "values": {"has_imaginary_modes": false, "highest_frequency_cm-1": 544, "optical_frequencies_at_gamma_cm-1": [36, 37, 47, 56, 58, 61, 62, 63, 76, 77, 78, 80, 81, 86, 90, 90, 92, 97, 98, 105, 107, 107, 115, 116, 120, 122, 124, 131, 132, 133, 148, 158, 158, 162, 163, 170, 174, 178, 178, 184, 188, 189, 190, 204, 207, 212, 214, 348, 350, 352, 354, 469, 470, 471, 478, 483, 485, 493, 498, 502, 506, 516, 533], "highest_longitudinal_frequency_at_gamma_cm-1": 544, "frequencies_at_zone_boundary_cm-1": {"q = (1/2, 0, 0)": [19, 24, 34, 39, 48, 52, 55, 62, 66, 68, 70, 72, 73, 74, 76, 77, 82, 88, 93, 98, 98, 101, 104, 107, 109, 116, 117, 118, 122, 127, 131, 132, 132, 143, 157, 159, 160, 162, 171, 173, 177, 178, 187, 188, 190, 192, 204, 207, 211, 215, 348, 349, 352, 353, 469, 471, 475, 482, 489, 489, 495, 502, 510, 512, 516, 522], "q = (0, 0, 1/2)": [19, 19, 26, 26, 41, 41, 58, 58, 64, 64, 73, 73, 73, 73, 79, 79, 86, 86, 89, 89, 100, 100, 105, 105, 115, 115, 119, 119, 127, 127, 130, 130, 144, 144, 159, 159, 165, 165, 169, 169, 181, 181, 188, 188, 190, 190, 206, 206, 213, 213, 350, 350, 352, 352, 469, 469, 477, 477, 485, 485, 498, 498, 510, 510, 533, 533], "q = (1/2, 0, 1/2)": [30, 30, 35, 35, 43, 43, 64, 64, 70, 70, 71, 71, 75, 75, 77, 77, 85, 85, 90, 90, 95, 95, 108, 108, 115, 115, 118, 118, 122, 122, 132, 132, 141, 141, 156, 156, 164, 164, 170, 170, 178, 178, 188, 188, 190, 190, 208, 208, 210, 210, 350, 350, 351, 351, 469, 469, 483, 483, 486, 486, 503, 503, 506, 506, 520, 520], "q = (0, 1/2, 0)": [33, 39, 46, 47, 57, 58, 58, 60, 65, 69, 72, 77, 77, 78, 81, 81, 82, 87, 93, 94, 99, 105, 105, 106, 107, 108, 111, 115, 125, 128, 137, 138, 143, 144, 158, 160, 161, 170, 172, 174, 177, 177, 178, 185, 187, 189, 206, 206, 208, 218, 347, 347, 350, 352, 473, 475, 476, 477, 481, 482, 483, 501, 508, 510, 533, 542], "q = (1/2, 1/2, 1/2)": [38, 38, 49, 49, 58, 58, 61, 61, 64, 64, 75, 75, 77, 77, 83, 83, 90, 90, 94, 94, 98, 98, 108, 108, 112, 112, 114, 114, 126, 126, 138, 138, 145, 145, 156, 156, 163, 163, 174, 174, 177, 177, 182, 182, 186, 186, 205, 205, 210, 210, 348, 348, 349, 349, 478, 478, 481, 481, 482, 482, 496, 496, 511, 511, 520, 520], "q = (0, 1/2, 1/2)": [39, 39, 42, 42, 55, 55, 56, 56, 64, 64, 76, 76, 81, 81, 83, 83, 88, 88, 95, 95, 97, 97, 106, 106, 109, 109, 113, 113, 129, 129, 137, 137, 144, 144, 156, 156, 164, 164, 174, 174, 176, 176, 183, 183, 188, 188, 205, 205, 214, 214, 349, 349, 350, 350, 473, 473, 478, 478, 481, 481, 492, 492, 509, 509, 538, 538], "q = (1/2, 1/2, 0)": [45, 50, 51, 51, 54, 56, 59, 64, 65, 65, 69, 72, 74, 80, 81, 84, 87, 88, 92, 93, 98, 102, 105, 109, 110, 112, 114, 115, 127, 128, 136, 140, 142, 142, 159, 160, 162, 164, 174, 175, 176, 177, 178, 185, 185, 186, 204, 206, 210, 210, 346, 347, 350, 351, 473, 474, 476, 488, 489, 490, 492, 498, 505, 516, 518, 519]}, "dispersion_cm-1": {"(ζ, 0, 0)": {"ζ = 0": [0, 0, 0, 36, 37, 47, 56, 58, 61, 62, 63, 76, 77, 78, 80, 81, 85, 90, 90, 92, 97, 101, 105, 107, 107, 115, 117, 120, 122, 124, 131, 132, 133, 148, 158, 159, 162, 163, 171, 174, 178, 178, 186, 188, 189, 190, 204, 212, 214, 216, 349, 350, 353, 354, 469, 470, 474, 478, 483, 493, 494, 497, 502, 516, 521, 533], "ζ = 1/4*": [11, 16, 29, 37, 41, 45, 58, 60, 62, 65, 67, 74, 76, 76, 79, 80, 82, 89, 92, 93, 99, 102, 104, 108, 108, 116, 116, 121, 121, 125, 131, 132, 132, 146, 157, 159, 162, 162, 171, 174, 178, 178, 186, 188, 189, 192, 204, 209, 213, 215, 348, 349, 352, 354, 469, 469, 474, 481, 486, 492, 495, 501, 504, 513, 522, 525], "ζ = 1/2": [19, 24, 34, 39, 48, 52, 55, 62, 66, 68, 70, 72, 73, 74, 76, 77, 82, 88, 93, 98, 98, 101, 104, 107, 109, 116, 117, 118, 122, 127, 131, 132, 132, 143, 157, 159, 160, 162, 171, 173, 177, 178, 187, 188, 190, 192, 204, 207, 211, 215, 348, 349, 352, 353, 469, 471, 475, 482, 489, 489, 495, 502, 510, 512, 516, 522]}, "(0, ζ, 0)": {"ζ = 0": [0, 0, 0, 36, 37, 47, 56, 58, 61, 62, 63, 76, 78, 79, 80, 81, 86, 90, 90, 92, 97, 98, 105, 107, 108, 115, 117, 122, 124, 128, 131, 132, 133, 154, 158, 158, 162, 169, 170, 175, 178, 178, 184, 188, 189, 192, 207, 211, 212, 214, 349, 350, 352, 354, 469, 470, 471, 482, 483, 485, 493, 502, 506, 516, 525, 544], "ζ = 1/4*": [16, 24, 41, 46, 47, 52, 58, 58, 64, 65, 67, 73, 76, 79, 82, 84, 86, 87, 92, 92, 94, 99, 106, 107, 107, 110, 115, 119, 127, 127, 133, 134, 136, 151, 156, 161, 165, 169, 169, 176, 177, 178, 180, 187, 188, 191, 207, 208, 210, 216, 348, 348, 351, 353, 471, 472, 475, 480, 482, 482, 489, 505, 508, 509, 529, 543], "ζ = 1/2": [33, 39, 46, 47, 57, 58, 58, 60, 65, 69, 72, 77, 77, 78, 81, 81, 82, 87, 93, 94, 99, 105, 105, 106, 107, 108, 111, 115, 125, 128, 137, 138, 143, 144, 158, 160, 161, 170, 172, 174, 177, 177, 178, 185, 187, 189, 206, 206, 208, 218, 347, 347, 350, 352, 473, 475, 476, 477, 481, 482, 483, 501, 508, 510, 533, 542]}, "(0, 0, ζ)": {"ζ = 0": [0, 0, 0, 36, 37, 47, 56, 59, 61, 62, 63, 76, 77, 78, 80, 81, 85, 90, 92, 95, 97, 99, 105, 107, 112, 115, 120, 121, 122, 124, 131, 133, 135, 148, 158, 161, 162, 163, 174, 174, 178, 178, 188, 189, 190, 191, 204, 208, 212, 214, 349, 350, 352, 354, 469, 470, 474, 478, 483, 493, 497, 497, 502, 516, 533, 534], "ζ = 1/4*": [10, 13, 24, 32, 34, 46, 58, 59, 60, 64, 67, 72, 77, 78, 79, 82, 84, 88, 89, 93, 98, 101, 107, 108, 110, 115, 119, 120, 124, 126, 130, 132, 139, 148, 158, 161, 163, 164, 171, 172, 180, 180, 188, 188, 190, 191, 204, 207, 212, 214, 349, 350, 352, 353, 469, 469, 475, 478, 483, 490, 497, 498, 505, 514, 533, 533], "ζ = 1/2": [19, 19, 26, 26, 41, 41, 58, 58, 64, 64, 73, 73, 73, 73, 79, 79, 86, 86, 89, 89, 100, 100, 105, 105, 115, 115, 119, 119, 127, 127, 130, 130, 144, 144, 159, 159, 165, 165, 169, 169, 181, 181, 188, 188, 190, 190, 206, 206, 213, 213, 350, 350, 352, 352, 469, 469, 477, 477, 485, 485, 498, 498, 510, 510, 533, 533]}}, "density_of_states": {"bin_width_cm-1": 40, "percent_of_modes": [4, 18, 20, 12, 16, 6, 0, 0, 6, 0, 0, 5, 11, 2]}, "mean_frequency_cm-1": 201, "mean_frequency_by_element_cm-1": {"Sr": 104, "Al": 367, "Cl": 171}, "debye_temperature_of_the_mean_frequency_K": 385, "widest_gap_cm-1": 128, "branch_groups": [{"branches": 46, "range_cm-1": [0, 193], "kinetic_energy_percent": {"Cl": 79, "Sr": 13}}, {"branches": 4, "range_cm-1": [203, 218], "kinetic_energy_percent": {"Cl": 84, "Al": 12}}, {"branches": 4, "range_cm-1": [346, 354], "kinetic_energy_percent": {"Cl": 100}}, {"branches": 12, "range_cm-1": [466, 544], "kinetic_energy_percent": {"Al": 66, "Cl": 34}}], "zero_point_energy_meV_per_atom": 37.3, "vibrational_free_energy_meV_per_atom": {"50 K": 36, "100 K": 31, "200 K": 10, "298 K": -21, "600 K": -157, "1000 K": -396}, "vibrational_entropy_J_per_K_mol_atoms": {"50 K": 5.4, "100 K": 13.7, "200 K": 26.0, "298 K": 34.5, "600 K": 51.0, "1000 K": 63.5}, "isochoric_heat_capacity_J_per_K_mol_atoms": {"50 K": 8.7, "100 K": 15.1, "200 K": 20.3, "298 K": 22.4, "600 K": 24.2, "1000 K": 24.7}, "isochoric_specific_heat_at_298_K_J_per_g_K": 0.579, "mean_on_site_force_constant_N_per_m": {"Sr": 70, "Al": 266, "Cl": 95}, "rms_displacement_along_one_axis_at_298_K_Å": null, "rms_displacement_along_one_axis_at_0_K_Å": null, "rms_displacement_by_axis_at_298_K_Å": null}, "structure": {"cell": {"a": 6.709, "b": 6.959, "c": 12.832, "beta": 92.23}, "sites": [["Sr", "2e", 0, 0.1703, 0.25], ["Al", "4g", 0.182, 0.2564, 0.9139], ["Cl", "4g", 0.1222, 0.171, 0.6175], ["Cl", "4g", 0.2654, 0.4935, 0.3279], ["Cl", "4g", 0.235, 0.3273, 0.0754], ["Cl", "4g", 0.3521, 0.0107, 0.8676]], "relaxed_in": "r²SCAN+rVV10", "starting_structure": "a calculated one from the Materials Project"}, "ground_state": {"method": "r²SCAN+rVV10", "program": "dft", "energy_above_hull_meV_per_atom": 0, "magnetic_order": "none"}, "notes_on_the_results": {"notes": ["No mode is imaginary at the wavevectors that were calculated. Between them the interpolation dips to 5i cm⁻¹ in a few modes, which is probably its own error. Calculated directly at q = (1/8, 0, 1/8), where it gave 5i, the lowest mode is 10 cm⁻¹.", "The zone's boundary is listed only where a wave doubles the cell. The softest mode there has 64% of its kinetic energy on Cl, 24% on Sr and 12% on Al, and moves the atoms mostly along b.", "The displacements are unsettled and may be far off, and the sums at 50 to 200 K are less sure than the rest, since they rest on the longest waves, which the interpolation makes too soft.", "The dispersion's lines are in the reciprocal axes of the conventional cell, and run from Γ up to the wave that doubles the primitive cell. A point with * is interpolated, which is least sure for the lowest branches, and can make a real mode imaginary. At ζ = 0 the longitudinal modes have their shift for that direction. Here the interpolation may well make the lowest modes too soft."]}, "run_times": {"this_property": ["r²SCAN+rVV10 single point, 172 runs: from 7 s (22 atoms, 32 k-points) to 3.2 min (176 atoms, 6 k-points) on 16 vCPUs, summing to 88 min.", "r²SCAN DFPT permittivity and Born charges with their ground state (22 atoms, 18 k-points, further k-points of its own for the field's response): 21 s on 16 vCPUs (AMD EPYC).", "phonopy, phonon spectrum and thermal properties from given force constants (22 atoms): 5 s on 4 vCPUs (AMD EPYC).", "phonopy, phonon density of states from given force constants (22 atoms): 2 s on 4 vCPUs (AMD EPYC).", "phonopy, phonon dispersion from given force constants (22 atoms): 2 s on 4 vCPUs (AMD EPYC).", "Together these used 24 vCPU-hours."]}}